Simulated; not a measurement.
{"formula": "TiV4Fe", "space_group": "C2/m", "property": "Bader charges", "method": {"name": "r²SCAN, with Bader's analysis of the density", "program": "our DFT code", "known_error": "In our tests on over 100 crystals, our DFT code's and VASP's mean charges of an element differed by 0.01 e in the median, and by about 0.3 e at most, in perchlorates, where our DFT code's match a calculation with all the electrons."}, "notes": ["Sites are numbered by element in the order of the structure's list, and are given only where an element's atoms differ by 0.05 e or more.", "A Bader charge is not an oxidation state: in a salt it's usually smaller, and in an alloy it also counts how the atoms share the space.", "Our own script averages the atoms' charges, and gives any maximum of the density on a bond between two like atoms of a non-metal or metalloid to those atoms.", "Electrons between the atoms, as in an electride, count as an atom's unless the density has a maximum there.", "The remaining notes are on the crystal's structure and ground state.", "r²SCAN puts the magnetic metals Cr, Fe and Co too low in energy beside many of their compounds, so one that has been made can seem unstable, most of all where that element is among its competing phases.", "r²SCAN can give a metal moments that are too large, or that the real one lacks, and can choose the wrong order."], "structure": {"cell": {"a": 9.029, "b": 4.228, "c": 5.241, "beta": 125.16}, "sites": [["Ti", "2a", 0, 0, 0], ["V", "4i", 0.3209, 0, 0.6516], ["V", "4i", 0.3432, 0, 0.1725], ["Fe", "2c", 0, 0, 0.5]], "relaxed_in": "r²SCAN", "starting_structure": "a calculated one from the Alexandria database"}, "values": {"mean_charges_e": {"Ti": 0.99, "V": 0.07, "Fe": -1.28}, "charges_of_unlike_sites_e": {"V1": 0.02, "V2": 0.13}, "mean_basin_volumes_Å3": {"Ti": 10.8, "V": 13.5, "Fe": 16.9}}, "ground_state": {"method": "r²SCAN", "program": "our DFT code", "energy_above_hull_meV_per_atom": 61, "magnetic_order": "antiferromagnetic"}, "run_times": {"this_property": ["Our DFT code, r²SCAN single point with Bader charges (12 atoms, 540 k-points, spin-polarised): 49 s on 16 vCPUs (AMD EPYC)."]}}